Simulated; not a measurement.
{"formula": "Mn2RhSi", "space_group": "I-4m2", "property": "relaxed structure and formation energy", "method": {"name": "r²SCAN", "program": "dft", "known_error": "On magnetic metals in our tests, it missed measured formation enthalpies by 0.08 eV per atom and volumes by 2% on average. Its competing phases and elements may have used any of our builds. Put on one zero, their energies agreed within 0.13 meV per atom in nine of ten, but about one magnetic run in fifty ended in another state."}, "notes": ["A learned potential took the relaxation's first steps, and DFT finished it. No distortion of lower symmetry was looked for, except any that an order of spins or orbitals brings, so the crystal may be unstable against one.", "The hull is built from a list of measured and predicted phases of these elements, in the same method. Most of those were relaxed by a learned potential and then loosely by DFT, which in a few left the potential's cell as it was.", "In our tests the cohesive energies of 22 transition metals missed by 0.4 eV per atom on average, and a compound carries its elements' errors in proportion.", "The states at the Fermi level are averaged over about 0.1 eV.", "A label such as Mn1 counts that element's sites, in the structure's order.", "The formation energy is relative to antiferromagnetic δ-Mn (lower in r²SCAN than its usual form), fcc Rh and diamond Si.", "Our list of phases has no other structure of this formula, so none was compared.", "r²SCAN can give a metal moments that are too large, or that the real one lacks, and can choose the wrong order.", "r²SCAN's large moments on Mn made several metals' volumes over 5% too large in our tests."], "caution": "Some of these results are doubtful; see the notes after them.", "values": {"formation_energy_eV_per_atom": -0.486, "energy_above_hull_meV_per_atom": 72, "cohesive_energy_eV_per_atom": 4.63, "band_gap_eV": 0.0, "states_at_fermi_level_per_eV_per_atom": 0.51, "unenhanced_sommerfeld_coefficient_mJ_per_K2_per_mol_of_atoms": 1.2, "density_g_per_cm3": 7.59, "volume_Å3_per_atom": 13.18, "magnetic_order": "antiferromagnetic", "kind_of_order_is_decided_in_this_method": true, "net_moment_μB_per_formula_unit": 0.0, "dimensions_of_bonding": 3, "is_polar": false, "nearest_neighbours_Å": {"Mn–Mn": 2.62, "Mn–Rh": 2.62, "Mn–Si": 2.62}, "neighbours": {"Mn1": "4 Mn at 2.62 Å, 4 Si at 2.62 Å and 4 Rh at 2.72 Å [cuboctahedron]", "Mn2": "4 Mn at 2.62 Å, 4 Rh at 2.62 Å and 4 Si at 2.72 Å [cuboctahedron]", "Rh": "8 Mn (4 at 2.62 and 4 at 2.72 Å) and 4 Si at 2.62 Å [cuboctahedron]", "Si": "8 Mn (4 at 2.62 and 4 at 2.72 Å) and 4 Rh at 2.62 Å [cuboctahedron]"}, "shortest_distances_of_other_pairs_Å": {"Rh–Rh": 3.85, "Si–Si": 3.85}, "lowest_mixture_of_other_formulas": [{"formula": "MnRhSi", "space_group": "Pnma", "share_of_atoms": 0.6, "formation_energy_eV_per_atom": -0.724, "structure_is_from": "the Materials Project"}, {"formula": "Mn3Rh", "space_group": "Pm-3m", "share_of_atoms": 0.2, "formation_energy_eV_per_atom": -0.331, "structure_is_from": "the Materials Project"}, {"formula": "Mn3Si", "space_group": "I4/mmm", "share_of_atoms": 0.2, "formation_energy_eV_per_atom": -0.283, "structure_is_from": "our own calculations"}], "energy_above_that_mixture_meV_per_atom": 72}, "structure": {"cell": {"a": 3.853, "c": 7.102}, "sites": [["Mn", "2a", 0, 0, 0], ["Mn", "2c", 0, 0.5, 0.25], ["Rh", "2b", 0, 0, 0.5], ["Si", "2d", 0, 0.5, 0.75]], "relaxed_in": "r²SCAN", "before_relaxation": {"source": "a calculated one from the Alexandria database", "space_group": "I-4m2", "cell": {"a": 3.819, "c": 6.951}, "sites": [["Mn", "2a", 0, 0, 0], ["Mn", "2c", 0, 0.5, 0.25], ["Rh", "2b", 0, 0, 0.5], ["Si", "2d", 0, 0.5, 0.75]]}}, "notes_on_the_results": {"notes": ["In its magnetic order, a distortion strains the crystal by up to 2.0% and shifts atoms by up to 0.05 Å, which is averaged out in the structure that is given."]}, "run_times": {"relaxation_and_ground_state": ["The learned potential PET-OMat, first guess at the structure, which DFT may not use (4 atoms): 11 s on 4 vCPUs (Intel Xeon).", "r²SCAN single point, 14 runs (spin-polarised): from 6 s (4 atoms, 800 k-points, light settings) to 35 s (16 atoms, 200 k-points, light settings) on 4 vCPUs, summing to 2.7 min.", "r²SCAN single point, 12 runs (spin-polarised): from 7 s (8 atoms, 500 k-points, light settings) to 17 s (16 atoms, 256 k-points, light settings) on 16 vCPUs (AMD EPYC), summing to 2.0 min.", "r²SCAN relaxation, 3 runs (4 atoms, spin-polarised): from 17 s (800 k-points, 6 steps) to 39 s (800 k-points, 13 steps) on 4 vCPUs, summing to 88 s.", "r²SCAN relaxation, 9 runs (spin-polarised): from 8 s (8 atoms, 400 k-points, 3 steps) to 80 s (8 atoms, 800 k-points, 13 steps) on 16 vCPUs (AMD EPYC), summing to 5.3 min.", "r²SCAN single point with band energies (8 atoms, 882 k-points, bands at 636 k-points, spin-polarised): 26 s on 16 vCPUs (AMD EPYC).", "Together these used 2.4 vCPU-hours."]}}